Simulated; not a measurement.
{"formula": "RbGe2VCl8", "space_group": "P-1", "property": "refractive index and optical absorption", "method": {"name": "r²SCAN+U+rVV10 by independent particles, moved to HSE06's gap, without excitons, local fields, phonons or spin–orbit coupling", "program": "dft", "known_error": "We have no test on magnets, and in our tests on 54 other crystals with direct gaps over 1.2 eV, it missed the refractive index measured below the gap by 3% on average."}, "notes": ["HSE06 can hold up moments and open a false gap in a compound that is really a metal, as many with one d electron or a mixed valence are.", "The onsets share the error of HSE06's gap. In our tests on 44 magnetic insulators of 3d metals, HSE06 missed the measured gap, mostly an edge of absorption, by 0.7 eV on average, and was usually too wide.", "Coordinates of k are in the reciprocal axes of the conventional cell.", "The remaining notes are on the crystal's structure and ground state.", "In our tests on five chlorides and bromides, the gap in r²SCAN with a U was up to 1.5 eV too narrow.", "r²SCAN+U+rVV10 can choose the wrong magnetic order, or give one to a crystal that really has none."], "caution": "Some of these results are doubtful; see the notes after them.", "structure": {"cell": {"a": 6.418, "b": 6.749, "c": 8.282, "alpha": 90.98, "beta": 90.2, "gamma": 120.05}, "sites": [["Rb", "1a", 0, 0, 0], ["Ge", "2i", 0.3325, 0.6663, 0.6636], ["V", "1b", 0, 0, 0.5], ["Cl", "2i", 0.0683, 0.7556, 0.3283], ["Cl", "2i", 0.2605, 0.3249, 0.3336], ["Cl", "2i", 0.3313, 0.0706, 0.6655], ["Cl", "2i", 0.335, 0.6758, 0.9358]], "relaxed_in": "r²SCAN+U+rVV10 (U = 1 eV on V)", "starting_structure": "a calculated one from the Alexandria database"}, "values": {"refractive_index_at_long_wavelengths": 1.95, "electronic_permittivity": 3.79, "refractive_index_at_589_nm": 2.03, "refractive_index_at_589_nm_by_polarisation": {"at 26° from c": 1.95, "at 58° from b": 2.01, "at 28° from a": 2.12}, "birefringence_at_long_wavelengths": 0.097, "birefringence_at_589_nm": 0.165, "abbe_number": null, "onset_of_direct_absorption_at_1_per_μm_eV": 2.6, "onset_above_band_gap_eV": 0.22, "onset_of_direct_absorption_at_10_per_μm_eV": 4.18, "direct_absorption_at_589_nm_per_μm": 0, "efficiency_of_an_ideal_solar_cell_0.5_μm_thick_by_direct_absorption_percent": 9.2}, "ground_state": {"method": "r²SCAN+U+rVV10", "program": "dft", "energy_above_hull_meV_per_atom": 52, "magnetic_order": "ferromagnetic", "kind_of_order_is_decided_in_this_method": false}, "notes_on_the_results": {"notes": ["Every transition is moved up by 1.27 eV, which makes the least direct gap 2.44 eV, as in HSE06. The band gap in HSE06 is 2.38 eV, and without phonons nothing is absorbed between the two.", "The transition across r²SCAN+U+rVV10's least direct gap, at the zone-boundary point k = (0.5, 0, −0.5), is forbidden or nearly so: its Kane energy 2|p|²/m is under 0.01 eV. The first transition at that point whose mean Kane energy is 1 eV or more lies 2.50 eV higher.", "Some polarisation reaches 1 per μm at 2.58 eV, and at 3.99 eV all of them do, a spread of 1.41 eV. The first polarisation lies at 27° from b and the last at 45° from c, 42° apart. In between, the strongest absorption falls back to 1.6 per μm, at 3.83 eV.", "Up to 9 eV, the mean ε₂, smoothed by 0.1 eV, has 5 peaks, of which the lowest in energy and the most prominent are 0.58 at 2.7 eV, 0.99 at 4.3 eV, 4.5 at 7.3 eV and 4.2 at 8.4 eV.", "The mean index rises by 0.1323 from 656 to 486 nm, for an Abbe number of 7.8, which doesn't count, since the crystal absorbs at or near those wavelengths.", "Sunlight (AM1.5G) offers 7.8 mA/cm² above the band gap of 2.38 eV, of which a film 500 nm thick on a mirror, with no reflection at its front, absorbs 4.8 by direct transitions. With only the radiative loss of a perfect absorber with that gap, a film's efficiency would be 9.2%. That is as uncertain as the absorption near the edge.", "The shift exceeds the gap that it corrects, so the strength of the absorption near the edge is uncertain. Where that absorption is strong, the index is uncertain too, even at long wavelengths. In a magnet one shift for all transitions is crude, and those within an ion's own shell, which colour many such crystals, are missing.", "The remaining notes are on the crystal's structure and ground state.", "The crystal's relaxation moved far from the starting structure.", "The crystal's strongest bonds, judged by their lengths, formed layers before its relaxation, and now form a three-dimensional network.", "The magnetic order is undecided, since the lowest states are too close to rank with confidence.", "The gap depends on the order: in r²SCAN+U+rVV10 and on the same k-points, another state, with opposed spins and no net moment, has a gap that is 0.23 eV wider."]}, "run_times": {"this_property": ["HSE06 single point with band energies (12 atoms, 24 k-points, bands at 8 k-points, spin-polarised): 61 s on 16 vCPUs (Intel Xeon).", "r²SCAN+U+rVV10 single point with independent-particle optics (12 atoms, 144 k-points, 36-point k-mesh for the optics, 116 bands, k·p interpolation between the k-points, spin-polarised): 55 s on 16 vCPUs (Intel Xeon).", "r²SCAN+U+rVV10 single point with independent-particle optics (12 atoms, 144 k-points, 1 k-point for the optics, 24 empty bands, spin-polarised): 71 s on 16 vCPUs (Intel Xeon).", "Together these used 50 vCPU-minutes."]}}